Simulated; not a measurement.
{"formula": "NdPdSn", "space_group": "Pnma", "property": "electric field gradients and quadrupole couplings", "method": {"name": "r²SCAN", "program": "our DFT code", "known_error": "In our tests on 74 crystals, 83 quadrupole couplings of various elements lay typically 10% from the measured ones, and within 25% four times in five, though small ones can be far off."}, "notes": ["The gradients are for atoms at rest. Vzz is the tensor's principal value of largest size. A coupling is the size of eQVzz/h, for the isotope's tabulated quadrupole moment Q (Stone, IAEA, INDC(NDS)-0833, 2021).", "Spin–orbit coupling is left out, which can move the gradients at and beside Sn. In our tests it moved some heavy elements' by next to nothing, and Bi's in Bi₂Se₃ by over half.", "The gradient at Pd is what is left of large parts that cancel. In our repeats of gradients over 0.3 × 10²¹ V/m² that passed our other checks, our DFT code's and VASP's sizes differed by over a quarter at 3 of 36 sites of Pd and 12 of 55 of Pt.", "In our tests on five metals of lanthanides with 4f in the core, each relaxed in both codes, our DFT code's and VASP's gradients at atoms other than the lanthanide and Pt differed by up to a quarter, and small ones and their asymmetries by more.", "Any hyperfine field from the 4f moments of Nd is left out.", "The remaining notes are on the crystal's structure and ground state.", "Nd is calculated as trivalent, with its 4f electrons held in the core, so their moment and levels are left out. Its PAW file is pslibrary's, regenerated with an added f projector that was set by agreement with VASP.", "The ground state's values with spin–orbit coupling are our DFT code's without it, plus the changes that VASP finds in r²SCAN, since our DFT code can't add it with our PAW files that hold 4f electrons in the core."], "caution": "Some of these results are doubtful; see the notes after them.", "structure": {"cell": {"a": 7.511, "b": 4.703, "c": 7.987}, "sites": [["Nd", "4c", 0.0119, 0.25, 0.2034], ["Pd", "4c", 0.3015, 0.25, 0.9163], ["Sn", "4c", 0.19, 0.25, 0.588]], "relaxed_in": "r²SCAN", "starting_structure": "a calculated one from the Materials Project"}, "values": {"sites": {"Nd": {"Vzz_1e21_V_per_m2": null}, "Pd": {"Vzz_1e21_V_per_m2": 4.42, "asymmetry": 0.52, "Vzz_axis": "at 84° to its shortest bond (to Sn)", "isotope": "105Pd", "quadrupole_coupling_size_MHz": 70.6, "highest_NQR_line_MHz": 20.2}, "Sn": {"Vzz_1e21_V_per_m2": 9.95, "asymmetry": 0.06}}}, "ground_state": {"method": "r²SCAN", "program": "our DFT code", "energy_above_hull_meV_per_atom": 0, "magnetic_order_without_4f_moments": "none"}, "notes_on_the_results": {"notes": ["In 10²¹ V/m², Vzz comes out as +2.89 (asymmetry 0.53) at Nd. That isn't given as a value, since the 4f electrons are frozen as a round shell, which leaves out their own gradient.", "By Löwdin's projections, Pd's d orbitals hold 9.31 electrons, and dxy + dx²−y² − (dxz + dyz)/2 − dz² is −0.02, with z along the axis of Vzz. These counts move charge from anions to cations, so they compare only between sites with like neighbours, and to about 0.03 electron. A positive imbalance makes Vzz more positive, but uneven p orbitals, which aren't counted, often outweigh it.", "At Sn, a coarser mesh of k-points may change the gradient by up to a quarter, or by 0.04 × 10²¹ V/m² where it is small."]}, "run_times": {"this_property": ["Our DFT code, r²SCAN single point with electric field gradients, 2 runs (12 atoms): 22 s (320 k-points) and 35 s (686 k-points) on 16 vCPUs (Intel Xeon).", "Our DFT code, r²SCAN single point (12 atoms, 320 k-points): 32 s on 16 vCPUs (Intel Xeon).", "Together these used 24 vCPU-minutes."]}}